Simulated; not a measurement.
{"material": "amorphous SiO₂/largely crystalline HfO₂ with an oxide layer of 75% Be and 25% Sc", "family": "dipole layers between amorphous silica and largely crystalline hafnia", "design": {"dopant": "Sc", "codopant": "Be", "share": 75}, "added_cations_1e14_per_cm2": {"Be": 5.44, "Sc": 1.81}, "method": "Learned potentials made this structure. NEP89 quenched the two films, and PET-MAD relaxed them, and then, with every mass set to 25 u, melted the middle of the stack at 5000 K, held it at 3200 K for 4.5 ps, cooled it to 1400 K in 9 ps and then to 100 K, and relaxed it. r²SCAN at 500 eV (PAW, Γ point, dipole correction) then relaxed it for up to 12 steps, towards 0.12 eV/Å. Atoms tagged 0 stayed where the potentials put them, and those tagged 2 moved as one body. The undoped stacks' and crystalline oxides' values were calculated beforehand in the DFT code, with the same PAW files. A threshold shift is the vacuum step of a blank, which is the same stack with a layer of HfO₂, less this stack's.", "check_against_measurements": "This method missed its check: for six elements, differences between mean shifts were 0.32 V off, where 0.25 was allowed and predicting no change gives 0.44. That supports a large change's direction, and not its size. The other quantities are unchecked. No measured shift was compared for Be. Measured with Sc alone, in other stacks: −0.05 V for a whole film of its oxide, with fixed charge taken out (Adachi et al., ECS Transactions 11(4), 157, 2007).", "limits": "There is no silicon channel, gate metal or fixed charge, and the layer was put at the interface by hand. The potentials have no explicit long-range electrostatics. PET-MAD's energies favour large dipoles more than r²SCAN's do, so it probably exaggerates differences between layers. The slab's free faces can set its gap. The melt's height is fixed by an assumed volume for each oxide, which the added thickness mostly repeats.", "note": "This is one small glass. Its step scatters from glass to glass by 0.6 to 1.2 V, depending on the layer, so only the mean of many is a prediction. A state's shares are as the DFT code divides it among the atoms, and another division would give other shares.", "zero_of_the_shifts": "The blank only adds HfO₂ to HfO₂, which should shift nothing, yet its vacuum step lies 0.26 ± 0.05 V from that of the stack with no layer, for an unknown cause. So the zero of these shifts is unsure by about that much, and those from the blank were mostly more negative than the measured ones.", "threshold_shift_of_all_cells_V": {"mean": 0.051, "standard_error": 0.065, "cells": 128, "mean_from_the_stack_with_no_layer": 0.316}, "r2SCAN": {"vacuum_step_hafnia_less_silica_eV": -1.326, "slab_gap_eV": 4.277, "highest_filled_state_shares": {"O": 0.94, "Si": 0.0, "Hf": 0.06, "Be": 0.0, "Sc": 0.0}, "lowest_empty_state_shares": {"O": 0.45, "Si": 0.0, "Hf": 0.52, "Be": 0.01, "Sc": 0.03}, "threshold_shift_V": 0.236, "largest_force_left_eV_per_angstrom": 0.043, "dopants": {"Be": {"effective_coordination_number": 3.26, "oxygen_bond_angstrom": 1.594, "share_of_its_oxygens_on_Si": 0.21, "share_of_its_oxygens_on_Hf": 0.89}, "Sc": {"effective_coordination_number": 5.09, "oxygen_bond_angstrom": 2.08, "share_of_its_oxygens_on_Si": 0.09, "share_of_its_oxygens_on_Hf": 1.0}}, "Si_O_Si_bridges": 43, "oxygens_on_one_Si": 10, "O_O_bonds": 0}, "structure_from_the_learned_potentials": {"cell_angstrom": [10.5, 10.5, 28.0], "elements": "O O O Si O O Si Si O O O O O O Si O O Si Si O O O Si O O Si Si Si Si O O O Si Si O O O O O O O O O Si O Si O O O O O O Si Si Si O Si O Si O Si O O Si O Si Si O O O O O O O Hf Hf O O O Hf O O O Hf O Hf Hf O O O O Hf O Hf O O Hf O Hf O Hf O O Hf O Hf O O O O O O Hf O O O O Hf Hf Hf O O O O O Hf O Hf O O O Hf Hf Hf O O Hf O Hf O O O O O Be Sc Be Be O O Be Sc O Be O O Be O O O O", "tags": "01010100010011000111100111110000001010000111001100110011100000001111001121211112211112222111111121111222212212222111221122211112121121122122112111111111111111111", "positions_angstrom": [[1.491, 1.993, 8.844], [3.997, 1.992, 9.989], [9.067, 2.102, 5.338], [4.879, 9.194, 11.801], [9.126, 8.83, 7.495], [1.178, 6.713, 13.69], [10.117, 4.784, 8.219], [3.852, 3.66, 6.507], [1.049, 8.034, 7.562], [4.972, 8.519, 10.314], [8.272, 7.332, 5.495], [5.706, 0.946, 8.065], [7.378, 2.039, 9.86], [0.356, 10.192, 8.782], [5.2, 6.271, 7.121], [8.322, 10.027, 5.3], [3.523, 3.583, 8.067], [0.938, 0.769, 9.811], [2.615, 3.746, 12.277], [6.336, 5.192, 13.435], [7.829, 6.873, 10.466], [2.605, 4.09, 5.594], [10.39, 8.672, 8.498], [10.411, 1.302, 10.904], [9.889, 4.964, 9.788], [7.343, 2.757, 11.31], [8.256, 8.523, 10.425], [4.844, 5.092, 14.039], [1.323, 4.971, 5.969], [8.034, 4.657, 5.691], [4.728, 7.453, 6.115], [4.507, 6.543, 8.569], [7.152, 0.854, 8.816], [3.943, 8.838, 6.411], [2.498, 7.858, 10.12], [4.949, 4.838, 6.417], [2.412, 3.893, 10.636], [9.481, 3.463, 7.515], [6.614, 1.457, 5.619], [8.233, 0.871, 7.597], [0.058, 4.29, 5.229], [7.887, 4.277, 11.225], [3.315, 2.279, 12.501], [3.889, 7.908, 9.241], [1.112, 4.947, 7.597], [1.286, 8.006, 5.95], [7.513, 9.819, 9.656], [5.041, 0.301, 11.715], [4.82, 10.1, 5.984], [6.773, 6.34, 7.382], [8.23, 1.882, 12.391], [9.782, 8.15, 9.876], [9.26, 3.594, 5.898], [5.319, 1.043, 6.474], [2.805, 2.9, 9.349], [2.199, 10.488, 10.555], [4.515, 1.798, 11.5], [9.29, 6.03, 7.58], [9.034, 8.709, 5.871], [0.013, 8.662, 5.221], [8.076, 6.075, 6.498], [2.578, 8.879, 5.561], [1.52, 6.485, 5.472], [8.101, 0.973, 5.974], [5.921, 8.662, 12.864], [2.167, 9.02, 11.246], [8.794, 5.577, 10.849], [0.808, 8.88, 12.038], [3.565, 8.89, 7.99], [4.25, 2.17, 6.078], [7.314, 0.541, 14.651], [8.487, 8.891, 12.009], [6.801, 5.361, 22.072], [0.203, 1.77, 20.004], [4.089, 5.598, 22.172], [10.5, 3.092, 14.875], [9.441, 3.922, 17.876], [1.326, 3.781, 16.233], [7.144, 5.473, 16.429], [4.206, 1.695, 22.212], [8.113, 0.246, 22.214], [9.973, 5.019, 14.555], [6.86, 4.157, 18.773], [2.605, 7.316, 14.91], [6.499, 8.799, 15.783], [6.871, 7.288, 21.386], [1.307, 3.554, 20.603], [5.168, 7.311, 22.605], [10.387, 3.478, 22.191], [5.781, 0.078, 18.634], [1.798, 3.643, 18.695], [7.932, 5.203, 14.596], [7.304, 7.584, 18.171], [7.448, 9.039, 14.04], [8.142, 1.44, 19.822], [4.404, 0.028, 16.383], [9.464, 9.069, 22.007], [2.09, 6.438, 19.006], [3.973, 9.861, 18.34], [8.395, 3.126, 14.677], [8.831, 1.982, 17.964], [7.93, 8.046, 22.779], [8.216, 6.171, 20.241], [9.079, 5.098, 21.766], [5.596, 1.945, 20.779], [0.9, 5.262, 17.719], [2.62, 2.105, 21.13], [4.799, 5.385, 20.357], [4.604, 5.616, 17.553], [2.235, 5.011, 21.609], [2.884, 10.487, 22.371], [8.388, 9.002, 20.297], [6.291, 3.867, 20.624], [4.952, 3.956, 15.191], [3.139, 9.38, 20.103], [8.256, 7.142, 14.134], [10.162, 6.758, 22.252], [4.079, 8.925, 21.841], [10.022, 7.85, 13.063], [5.526, 3.918, 17.108], [4.536, 3.646, 22.686], [5.397, 0.006, 22.332], [7.924, 3.285, 21.67], [7.083, 2.162, 17.014], [9.919, 6.549, 17.607], [8.3, 5.719, 18.263], [10.182, 1.548, 16.447], [9.29, 1.79, 21.549], [4.055, 8.03, 17.607], [0.111, 0.34, 22.159], [2.215, 9.246, 15.21], [2.33, 2.249, 17.284], [6.733, 0.105, 20.706], [6.524, 0.219, 16.648], [9.63, 9.247, 14.456], [2.782, 7.338, 22.067], [1.593, 0.209, 20.638], [10.432, 1.41, 13.691], [1.199, 6.816, 20.86], [5.704, 8.759, 20.438], [8.216, 10.2, 17.689], [10.499, 5.148, 20.143], [0.741, 8.785, 20.975], [1.192, 3.933, 13.08], [9.799, 1.447, 12.244], [5.794, 7.196, 16.863], [0.396, 5.321, 13.29], [7.91, 1.818, 13.993], [2.18, 1.223, 15.521], [5.804, 2.753, 11.812], [3.302, 6.6, 17.889], [0.437, 0.097, 15.139], [2.18, 6.383, 16.538], [8.07, 8.91, 18.627], [9.756, 5.962, 12.132], [2.248, 0.576, 18.489], [3.114, 10.495, 15.543], [4.462, 6.559, 14.743], [3.367, 8.882, 12.362], [4.186, 2.617, 17.629], [3.653, 4.837, 12.933]]}, "structure_after_r2SCAN": {"cell_angstrom": [10.5, 10.5, 28.0], "elements": "O O O Si O O Si Si O O O O O O Si O O Si Si O O O Si O O Si Si Si Si O O O Si Si O O O O O O O O O Si O Si O O O O O O Si Si Si O Si O Si O Si O O Si O Si Si O O O O O O O Hf Hf O O O Hf O O O Hf O Hf Hf O O O O Hf O Hf O O Hf O Hf O Hf O O Hf O Hf O O O O O O Hf O O O O Hf Hf Hf O O O O O Hf O Hf O O O Hf Hf Hf O O Hf O Hf O O O O O Be Sc Be Be O O Be Sc O Be O O Be O O O O", "tags": "01010100010011000111100111110000001010000111001100110011100000001111001121211112211112222111111121111222212212222111221122211112121121122122112111111111111111111", "positions_angstrom": [[1.491, 1.993, 8.844], [3.956, 1.996, 9.986], [9.067, 2.102, 5.338], [4.79, 9.219, 11.786], [9.126, 8.83, 7.495], [1.096, 6.767, 13.554], [10.117, 4.784, 8.219], [3.852, 3.66, 6.507], [1.049, 8.034, 7.562], [4.902, 8.577, 10.291], [8.272, 7.332, 5.495], [5.706, 0.946, 8.065], [7.323, 2.103, 9.783], [0.369, 10.188, 8.747], [5.2, 6.271, 7.121], [8.322, 10.027, 5.3], [3.523, 3.583, 8.067], [0.924, 0.768, 9.783], [2.516, 3.836, 12.178], [6.22, 5.33, 13.235], [7.762, 6.907, 10.355], [2.605, 4.09, 5.594], [10.39, 8.672, 8.498], [10.348, 1.304, 10.816], [9.858, 4.979, 9.782], [7.255, 2.81, 11.227], [8.212, 8.538, 10.364], [4.733, 5.215, 13.839], [1.323, 4.971, 5.969], [8.034, 4.657, 5.691], [4.728, 7.453, 6.115], [4.507, 6.543, 8.569], [7.152, 0.854, 8.816], [3.943, 8.838, 6.411], [2.447, 7.852, 10.099], [4.949, 4.838, 6.417], [2.346, 3.936, 10.544], [9.481, 3.463, 7.515], [6.614, 1.457, 5.619], [8.233, 0.871, 7.597], [0.058, 4.29, 5.229], [7.782, 4.33, 11.136], [3.229, 2.387, 12.468], [3.852, 7.903, 9.235], [1.112, 4.947, 7.597], [1.286, 8.006, 5.95], [7.474, 9.846, 9.624], [4.9, 0.333, 11.788], [4.82, 10.1, 5.984], [6.773, 6.34, 7.382], [8.145, 1.903, 12.256], [9.758, 8.162, 9.866], [9.26, 3.594, 5.898], [5.319, 1.043, 6.474], [2.784, 2.906, 9.326], [2.177, 10.493, 10.546], [4.433, 1.841, 11.511], [9.29, 6.03, 7.58], [9.034, 8.709, 5.871], [0.013, 8.662, 5.221], [8.076, 6.075, 6.498], [2.578, 8.879, 5.561], [1.52, 6.485, 5.472], [8.101, 0.973, 5.974], [5.87, 8.649, 12.773], [2.1, 9.019, 11.221], [8.713, 5.614, 10.777], [0.726, 8.936, 11.99], [3.565, 8.89, 7.99], [4.25, 2.17, 6.078], [7.183, 0.622, 14.482], [8.418, 8.919, 11.936], [6.476, 5.448, 21.796], [-0.136, 1.863, 19.694], [3.764, 5.685, 21.896], [10.372, 3.154, 14.706], [9.219, 4.02, 17.563], [1.207, 3.882, 16.0], [6.936, 5.546, 16.196], [3.881, 1.782, 21.935], [7.788, 0.333, 21.938], [9.87, 5.104, 14.458], [6.63, 4.25, 18.535], [2.521, 7.465, 14.711], [6.264, 8.918, 15.6], [6.546, 7.375, 21.11], [0.982, 3.641, 20.327], [4.843, 7.398, 22.329], [10.062, 3.565, 21.915], [5.504, 0.154, 18.394], [1.538, 3.752, 18.445], [7.808, 5.269, 14.41], [7.072, 7.669, 17.898], [7.354, 9.108, 13.961], [7.817, 1.538, 19.565], [4.176, 0.172, 16.152], [9.139, 9.155, 21.731], [1.831, 6.531, 18.741], [3.701, 9.925, 18.081], [8.258, 3.211, 14.478], [8.618, 2.084, 17.749], [7.605, 8.133, 22.502], [7.891, 6.258, 19.965], [8.754, 5.184, 21.49], [5.272, 2.031, 20.502], [0.682, 5.372, 17.417], [2.295, 2.191, 20.854], [4.475, 5.472, 20.081], [4.388, 5.692, 17.311], [1.91, 5.097, 21.333], [2.559, 10.574, 22.095], [8.063, 9.088, 20.021], [5.966, 3.953, 20.348], [4.789, 4.036, 14.944], [2.818, 9.465, 19.827], [8.156, 7.217, 14.072], [9.838, 6.844, 21.976], [3.754, 9.011, 21.565], [9.925, 7.902, 13.016], [5.335, 4.001, 16.866], [4.212, 3.732, 22.41], [5.072, 0.092, 22.056], [7.599, 3.372, 21.394], [6.872, 2.271, 16.774], [9.7, 6.663, 17.352], [8.087, 5.816, 18.011], [10.028, 1.647, 16.295], [8.966, 1.876, 21.272], [3.803, 8.112, 17.302], [-0.213, 0.427, 21.883], [2.032, 9.372, 15.041], [2.145, 2.362, 17.082], [6.408, 0.192, 20.43], [6.28, 0.344, 16.433], [9.501, 9.309, 14.371], [2.458, 7.425, 21.791], [1.268, 0.295, 20.362], [10.272, 1.446, 13.565], [0.874, 6.902, 20.584], [5.379, 8.846, 20.162], [7.972, 10.303, 17.463], [10.168, 5.233, 19.864], [0.416, 8.871, 20.698], [1.079, 4.005, 12.947], [9.685, 1.454, 12.126], [5.564, 7.262, 16.592], [0.296, 5.393, 13.202], [7.812, 1.877, 13.842], [1.984, 1.376, 15.287], [5.736, 2.784, 11.778], [3.081, 6.669, 17.629], [0.276, 0.168, 15.043], [2.003, 6.478, 16.275], [7.803, 8.999, 18.368], [9.613, 6.011, 12.086], [1.986, 0.661, 18.217], [2.91, 10.649, 15.299], [4.372, 6.668, 14.586], [3.289, 8.845, 12.356], [3.999, 2.727, 17.449], [3.53, 4.99, 12.744]]}, "run_times": ["melt and quench of 2 cells with the learned potential PET-MAD, 64 runs (161 atoms): 1,920 to 4,810 s each on 4 vCPUs (AMD EPYC, Intel Xeon).", "r²SCAN relaxation, 128 runs (161 atoms): 111 to 1,269 s each on 16 vCPUs (AMD EPYC, Intel Xeon).", "HSE06 single point, 4 runs (161 atoms): 605 to 812 s each on 16 vCPUs (AMD EPYC, Intel Xeon)."]}